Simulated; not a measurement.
{"formula": "MnRhPdZn", "space_group": "F-43m", "property": "Bader charges", "method": {"name": "r²SCAN, with Bader's analysis of the density", "program": "our DFT code", "known_error": "In our tests on over 100 crystals, our DFT code's and VASP's mean charges of an element differed by 0.01 e in the median, and by about 0.3 e at most, in perchlorates, where our DFT code's match a calculation with all the electrons."}, "notes": ["A Bader charge is not an oxidation state: in a salt it's usually smaller, and in an alloy it also counts how the atoms share the space.", "Our own script averages the atoms' charges, and gives any maximum of the density on a bond between two like atoms of a non-metal or metalloid to those atoms.", "Electrons between the atoms, as in an electride, count as an atom's unless the density has a maximum there.", "The remaining notes are on the crystal's structure and ground state.", "r²SCAN can give a metal moments that are too large, or that the real one lacks, and can choose the wrong order."], "caution": "The crystal's structure or ground state is in some doubt; see the notes after the results.", "structure": {"cell": {"a": 6.067}, "sites": [["Mn", "4a", 0, 0, 0], ["Rh", "4c", 0.25, 0.25, 0.25], ["Pd", "4d", 0.75, 0.75, 0.75], ["Zn", "4b", 0.5, 0.5, 0.5]], "relaxed_in": "r²SCAN", "starting_structure": "a calculated one from the Alexandria database"}, "values": {"mean_charges_e": {"Mn": 0.88, "Rh": -0.68, "Pd": -0.61, "Zn": 0.41}, "mean_basin_volumes_Å3": {"Mn": 10.5, "Rh": 17.4, "Pd": 16.8, "Zn": 11.2}}, "ground_state": {"method": "r²SCAN", "program": "our DFT code", "energy_above_hull_meV_per_atom": 12, "magnetic_order": "antiferromagnetic"}, "notes_on_the_results": {"notes": ["The remaining notes are on the crystal's structure and ground state.", "In its magnetic order, a distortion strains the crystal by up to 0.3%, which is averaged out in the structure that is given."]}, "run_times": {"this_property": ["Our DFT code, r²SCAN single point with Bader charges (8 atoms, 2,048 k-points, spin-polarised): 38 s on 16 vCPUs (AMD EPYC)."]}}